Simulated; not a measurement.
{"formula": "Cu2ScGaO4", "space_group": "P-3m1", "property": "Seebeck coefficient against doping and temperature", "of": {"carriers": "holes"}, "method": {"name": "Boltzmann equation at a constant relaxation time, on HSE06's bands with spin–orbit coupling, as our own script fitted them to its levels and r²SCAN's", "program": "The DFT code and BoltzTraP2 26.3.1", "known_error": "In our only tests with gaps over 1 eV in r²SCAN, on three oxides and TiCoSb, whose gaps reach 2.2 eV, it fell short of all 14 measured coefficients, typically by a third. Our checks add no k-points between the lines that a note describes, so a value can occasionally be off by several times what they show, above all where many bands cross near an edge, as in a supercell."}, "notes": ["Each mass is that of one parabolic band with as many holes and the same conductivity or Seebeck coefficient.", "The values without an axis are for grains of all orientations side by side.", "While one sign of carrier conducts, the coefficient depends on how the relaxation time changes with energy, and not on its length. The second set of values has scattering in proportion to the density of states, which in doped crystals missed measurements by more, nearly always falling short, and sometimes had the wrong sign.", "Doping only moves the Fermi level in the static crystal's bands, which is crude at 10²¹ per cm³. Phonon drag and polarons are left out, and whether the crystal can be so doped or so heated isn't calculated.", "The remaining notes are on the crystal's structure and ground state.", "r²SCAN binds monovalent Cu in oxides too weakly against divalent Cu and the metal, by about 0.1 eV for each Cu atom in our test against measurement. So it makes Cu₂O unstable against CuO and Cu, though the real one is stable.", "r²SCAN puts Cu's and Ag's filled d levels too high, so such a compound's gap is typically 0.8 to 1.5 eV too narrow, and can close."], "caution": "Some of these results are doubtful; see the notes after them.", "values": {"net_doping_per_cm3": [1e+18, 1e+19, 1e+20, 1e+21], "seebeck_coefficient_microvolt_per_K": {"300 K": [791, 593, 395, 198], "600 K": [849, 650, 452, 252], "900 K": [874, 676, 477, 277]}, "seebeck_coefficient_with_scattering_by_density_of_states_microvolt_per_K": {"300 K": [778, 580, 382, 189], "600 K": [858, 660, 462, 266], "900 K": [902, 703, 505, 307]}, "seebeck_coefficient_by_axis_microvolt_per_K": {"a": {"300 K": [794, 596, 397, 200], "600 K": [851, 653, 454, 255], "900 K": [876, 678, 479, 279]}, "c": {"300 K": [762, 563, 365, 173], "600 K": [814, 616, 417, 218], "900 K": [838, 640, 441, 241]}}, "conductivity_over_relaxation_time_1e18_per_ohm_m_s": {"300 K": [0.01, 0.1, 1.0, 11], "600 K": [0.012, 0.12, 1.2, 12], "900 K": [0.012, 0.12, 1.2, 12]}, "conductivity_over_relaxation_time_by_axis_1e18_per_ohm_m_s": {"a": {"300 K": [0.014, 0.14, 1.4, 15], "600 K": [0.016, 0.16, 1.6, 17], "900 K": [0.017, 0.17, 1.7, 17]}, "c": {"300 K": [0.0025, 0.025, 0.25, 2.4], "600 K": [0.0022, 0.022, 0.22, 2.1], "900 K": [0.0019, 0.019, 0.19, 1.8]}}, "fermi_level_below_the_valence_band_top_eV": {"300 K": [-0.18, -0.12, -0.05, 0.02], "600 K": [-0.39, -0.27, -0.15, -0.02], "900 K": [-0.62, -0.44, -0.27, -0.08]}, "conductivity_mass_in_electron_masses": {"300 K": [2.7, 2.7, 2.7, 2.6], "600 K": [2.4, 2.4, 2.4, 2.4], "900 K": [2.3, 2.3, 2.3, 2.3]}, "seebeck_mass_in_electron_masses": {"300 K": [10, 10, 10, 9.5], "600 K": [7.8, 7.8, 7.8, 7.5], "900 K": [6.4, 6.4, 6.3, 6.1]}, "highest_power_factor_over_relaxation_time_1e10_W_per_m_K2_s": {"300 K": 43, "600 K": 75, "900 K": 94}, "doping_at_that_power_factor_per_cm3": {"300 K": 1e+21, "600 K": 1e+21, "900 K": 1e+21}, "seebeck_coefficient_at_that_power_factor_microvolt_per_K": {"300 K": 198, "600 K": 252, "900 K": 277}, "gap_of_these_bands_eV": 2.5}, "structure": {"cell": {"a": 3.092, "c": 11.411}, "sites": [["Cu", "2d", "1/3", "2/3", 0.2538], ["Sc", "1a", 0, 0, 0], ["Ga", "1b", 0, 0, 0.5], ["O", "2d", "1/3", "2/3", 0.0937], ["O", "2d", "1/3", "2/3", 0.4154]], "relaxed_in": "r²SCAN", "starting_structure": "a calculated one from the Open Quantum Materials Database"}, "ground_state": {"method": "r²SCAN", "program": "dft", "energy_above_hull_meV_per_atom": 38, "magnetic_order": "none"}, "notes_on_the_results": {"notes": ["The bands are r²SCAN's, corrected by a fit to HSE06's own levels at 48 k-points. Near the edges the fit misses a point that is left out of it by about 3 meV, on average.", "The bands have a gap of 2.50 eV, against a gap of 1.38 eV in r²SCAN with spin–orbit coupling.", "Within 0.3 eV of their top, the valence bands have maxima at H (2 valleys, shared by 2 bands). Valleys with a barrier of under 15 meV between them count as one. Where two bands cross, the interpolation can make the crossing look like a valley.", "The sums count the calculated bands' states within 1.2 eV of the band edges, with BoltzTraP2's limit on the Fermi function's argument (fd._FD_XMAX) set to 60. For the second set, our script finds the mean squared velocity at each energy in bins of 0.005 meV, on up to eight randomly shifted k-meshes.", "BoltzTraP2 interpolated the bands from 408 k-points that symmetry leaves distinct, and misses further points near the edges by about 1 meV. The crystal's lattice planes lie up to 11.4 Å apart, so each k-point near a band edge was put on a line of 16 across the zone, at right angles to those planes. As a check, the sums were repeated with lines of half as many, and with a Fourier series that is smoother from one line to the next, each time with other random shifts. That changes the given tables of Seebeck coefficients and conductivities by 2% or less, with a coefficient's size taken as at least 86 μV/K and at most 500.", "The highest power factor is sought among the dopings of 10¹⁷ to 10²¹ per cm³ that give the coefficient the carriers' own sign, and leave the Fermi level within 0.5 eV of the gap. At 300, 600 and 900 K it is still rising at one of those limits."]}, "run_times": {"this_property": ["r²SCAN+SOC single point with band energies, 2 runs (8 atoms, 144 k-points): 5 s (bands at 69 k-points) and 22 s (bands at 160 k-points) on 16 vCPUs.", "r²SCAN+SOC single point with band energies, 2 runs (8 atoms, 144 k-points): 20 s (bands at 12 k-points) and 21 s (bands at 14 k-points) on 4 vCPUs (Intel Xeon).", "Gaussian-process model of a hybrid's correction to the bands, 3 runs: 1 to 2 s each on 4 vCPUs (AMD EPYC), summing to 5 s.", "HSE06+SOC single point with band energies, 2 runs (8 atoms, 54 k-points, light settings): 29 s (bands at 20 k-points) and 44 s (bands at 16 k-points) on 16 vCPUs.", "r²SCAN+SOC single point with band energies, 2 runs (8 atoms, 144 k-points): 26 s (bands at 110 k-points) and 26 s (bands at 109 k-points) on 16 vCPUs (Intel Xeon).", "BoltzTraP2, band interpolation and Boltzmann transport, 3 runs (8 atoms, 4 bands): from 10 s (220 irreducible k-points) to 21 s (408 irreducible k-points) on 4 vCPUs (AMD EPYC), summing to 48 s.", "BoltzTraP2, band interpolation and search for valleys (8 atoms, 4 bands, 195 irreducible k-points): 3 s on 4 vCPUs (AMD EPYC).", "Together these used 47 vCPU-minutes."]}}